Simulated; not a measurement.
{"material": "amorphous ZnSnO₃", "defect": "Cl in place of O", "method": "These results are calculated by density functional theory, in the hybrid HSE06 unless a key names another functional. The film is modelled by 6 periodic cells, with no surface, which were chosen from 8 for a low energy and a wide gap. First the learned potential PET-MAD-S 1.6 quenched them from the melt at about 60 K/ps, with springs to keep hot anions from pairing. r²SCAN then aged each by keeping whichever of over 100 local disturbances lowered it, and r²SCAN+rVV10 relaxed it to zero stress. Plain r²SCAN then relaxed its atoms once more. Each site is a random O atom of a cell. The film only relaxes about the defect, and isn't melted or annealed with it, so an impurity that was there during growth may be bonded otherwise. Our plane-wave PAW DFT code relaxed each charge at fixed volume and spin, first in r²SCAN (500 eV) from distorted starts and from the neighbouring charges' structures, and then in HSE06 (450 eV) from the best of those, at the k-point (¼, ¼, ¼), with Γ too for the band edges. Spin–orbit coupling and zero-point motion are left out. Charged cells have Kumagai and Oba's correction, and vertical levels that of Gake et al., both in our own code, with the film's dielectric constants from perturbation theory in r²SCAN, at Γ in one to three of its cells.", "known_error": "In our tests, mostly on vacancies, H and main-group guests in oxides and nitrides, a site's thermodynamic level in HSE06 moved by 0.05 eV in VASP at the same structures (root mean square), by 0.2 in a cell four times as large, and by 0.2 with 60% more starts, which moved a mean of six sites by 0.1. Most hardly moved, and a few by 1 eV or more. Those starts moved HSE06's vertical levels by 0.4 eV, and formation energies in both HSE06 and r²SCAN by 0.2, apart from two sites in Si₃N₄. Where we compared them, HSE06's gaps of such cells lay from about 1.5 eV under measured ones (SiO₂ and AlN) to about 1 over (Nb₂O₅), so whether a level near an edge is in a real film's gap isn't settled.", "check_against_measurements": "In HSE06, eleven vertical levels in amorphous oxides were 0.9 eV from measured absorption, photoemission and detrapping energies (root mean square), which misses our bar of 0.6, though an absorption also has the attraction that these leave out. The error in a change was 1.2 eV, against 2.1 for predicting none. HSE06's thermodynamic levels in two silicate glasses failed against redox potentials in melts: under 80% of pairs were in order, and changes were worse than predicting none. A melt compensates each charge and these cells don't, and the errors follow the defect's charge, by about 1 eV for each unit.", "definitions": "A level is the Fermi level at which two relaxed charges are equal in energy, whatever barrier lies between them. A vertical level keeps the atoms of its first charge, and has no attraction between electron and hole. Each method's edges are its own highest filled and lowest empty levels of the same cell with nothing added. They can be tail states, and they and the film's own traps can lie on the miscoordinated atoms that a fast quench leaves. U is the level at which a charge gains an electron less that at which it loses one. It is given only at sites where every carrier is on or beside the defect, so its mean needn't be the difference of the mean levels. A carrier counts as spread if under about half of it lies in a sphere of 15 atoms' volume. So small a cell can't hold a shallow, hydrogen-like state. A state with no unpaired electron is spin-restricted. Each method has its own state of each charge, which is the lowest that it found, except that one with a spread carrier has to be 0.7 eV lower to count, and one with a carrier trapped elsewhere 0.5 eV. Charges that weren't tried can be lower, as the film itself can trap further carriers. A bond is any contact within 0.45 Å of the covalent radii's sum that no third atom bridges at over 80°. Formation energies have the Fermi level at the method's own valence edge, and exchange atoms with Cl₂ molecules and O₂ molecules. They leave out what the glass itself gained, where undoing the defect shows a gain. An atom's spin or share is that in its Voronoi cell.", "charges_tried": ["+1", "0", "−1"], "site": "4 of 6", "place_angstrom": [3.86, 0.44, 8.86], "bonds_of_the_O_that_was_there_in_r2scan": "Zn at 1.95, Zn at 2.00, Sn at 2.03, Zn at 2.16 Å", "the_host_cells_atoms_by_number_of_bonds_in_r2scan": {"O": {"2": 1, "3": 41, "4": 21}, "Sn": {"5": 6, "6": 15}, "Zn": {"3": 2, "4": 13, "5": 5, "6": 1}}, "structure_before_relaxing_made_from_the_r2scan_host": {"lattice_angstrom": [[10.878, 0.006, -0.156], [0.005, 10.866, -0.196], [-0.155, -0.196, 11.021]], "positions_angstrom": {"O1": [0.79, 6.66, 10.83], "O2": [1.73, 5.79, 3.19], "O3": [7.21, 0.14, 10.57], "O4": [5.81, 7.88, 1.13], "O5": [3.27, 4.72, 0.95], "O6": [8.1, 3.41, 1.06], "O7": [7.41, 4.2, 3.84], "O8": [0.83, 9.95, 6.44], "O9": [6.06, 5.36, 0.5], "O10": [10.7, 8.04, 2.7], "O11": [5.82, 1.5, 4.81], "O12": [10.4, 9.46, -0.04], "O13": [7.5, 3.48, 9.47], "O14": [6.75, 4.44, 6.76], "O15": [9.87, 5.52, 4.72], "O16": [2.96, 7.8, 2.01], "O17": [8.99, 9.56, 7.73], "O18": [9.81, 4.6, 7.81], "O19": [7.84, 8.43, 10.53], "O20": [10.19, 10.76, 4.23], "O21": [3.3, 8.38, 7.54], "O22": [1.54, 9.89, 9.2], "O23": [8.97, 5.85, 9.97], "O24": [3.76, -0.02, 6.11], "O25": [9.73, 0.83, 9.32], "O26": [2.49, 2.2, 0.4], "O27": [3.95, 6.12, 5.53], "O28": [7.35, 7.23, 4.54], "O29": [10.14, 4.3, 2.32], "O30": [4.91, 6.12, 2.88], "O31": [1.84, 1.92, 5.36], "O32": [6.5, 1.12, 7.86], "O33": [8.63, 6.58, 1.6], "O34": [1.5, 3.01, 2.9], "O35": [5.41, 2.82, 1.73], "O36": [4.01, 3.56, 3.97], "O37": [3.8, 2.98, 6.84], "O38": [7.75, 9.29, 2.17], "O39": [5.23, 10.65, 1.62], "O40": [3.5, 1.09, 3.16], "O41": [1.72, 4.1, 8.83], "O42": [4.67, 3.0, 9.84], "O43": [4.52, 8.79, 3.88], "O44": [7.25, 10.03, 5.17], "O45": [1.22, 1.34, 7.93], "O46": [6.4, 6.35, 9.11], "O47": [6.02, 8.67, 7.16], "O48": [8.35, 6.66, 7.02], "O49": [9.0, 1.54, 6.76], "O50": [5.23, 9.17, 9.79], "O51": [10.28, 2.73, 4.35], "O52": [3.89, 5.8, 8.02], "O53": [3.52, 7.13, 10.26], "O54": [10.76, 1.19, 1.8], "O55": [1.66, 10.2, 3.4], "O56": [9.75, 8.15, 5.33], "O57": [1.45, 4.71, 5.99], "O58": [1.88, 7.72, 5.15], "O59": [2.55, 10.08, 0.68], "O60": [0.76, 6.72, 7.92], "O61": [7.9, 1.26, 2.95], "O62": [10.71, 3.93, 10.73], "Sn63": [6.34, 3.48, 0.01], "Sn64": [9.3, 4.96, 0.64], "Sn65": [7.91, 8.45, 6.25], "Sn66": [0.55, 4.47, 4.11], "Sn67": [7.85, 5.16, 8.32], "Sn68": [3.32, 6.93, 3.86], "Sn69": [8.88, 9.98, 9.74], "Sn70": [2.45, 6.61, 6.84], "Sn71": [6.51, 9.68, 0.46], "Sn72": [4.84, 7.52, 8.68], "Sn73": [3.37, 2.98, 2.11], "Sn74": [4.36, 6.45, 0.9], "Sn75": [10.35, 0.28, 7.44], "Sn76": [3.89, 1.79, 5.08], "Sn77": [1.74, 3.07, 7.1], "Sn78": [3.5, 9.91, 2.43], "Sn79": [8.72, 3.0, 3.04], "Sn80": [0.16, 5.34, 9.41], "Sn81": [0.42, 9.03, 4.6], "Sn82": [2.56, 10.3, 7.49], "Sn83": [0.66, 1.23, 3.84], "Zn84": [7.7, 5.4, 5.32], "Zn85": [4.86, 2.05, 8.22], "Zn86": [1.83, 8.23, 10.15], "Zn87": [8.21, 1.94, 8.58], "Zn88": [8.4, 10.45, 3.55], "Zn89": [10.22, 6.28, 6.47], "Zn90": [2.9, 3.63, 10.24], "Zn91": [9.32, 8.44, 1.23], "Zn92": [9.17, 6.95, 3.56], "Zn93": [4.89, 4.78, 6.7], "Zn94": [0.6, 2.69, 0.96], "Zn95": [7.25, 1.08, 6.02], "Zn96": [5.64, 4.38, 3.31], "Zn97": [5.23, 9.6, 5.56], "Zn98": [7.25, 6.86, -0.06], "Zn99": [0.74, 10.53, 1.01], "Zn100": [2.76, 0.31, 10.47], "Zn101": [5.98, 1.25, 2.86], "Zn102": [1.1, 6.97, 1.72], "Zn103": [6.34, 7.88, 3.04], "Zn104": [5.85, 10.46, 8.57], "Cl105": [3.86, 0.44, 8.86]}}, "gap_in_hse06_ev": 2.5, "gap_in_r2scan_ev": 1.29, "levels": [{"charges": "+1/0", "above_valence_edge_in_hse06_ev": null, "below_conduction_edge_in_hse06_ev": null, "notes_on_hse06": ["Here there is no value, as a carrier is spread over the cell at charge 0."]}, {"charges": "0/−1", "above_valence_edge_in_hse06_ev": null, "below_conduction_edge_in_hse06_ev": null, "notes_on_hse06": ["Here there is no value, as a carrier is spread over the cell at charge 0 and −1."]}], "states_in_hse06": [{"charge": "+1", "unpaired_electrons": 0, "lowest_of_the_charges_tried_at_fermi_levels": "throughout the gap", "formation_energy_in_hse06_ev": -0.66, "formation_energy_in_r2scan_ev": 0.17, "correction_included_in_hse06_ev": 0.17, "bonds_of_the_added_Cl": "Zn at 2.35, Sn at 2.48, Zn at 2.55 Å", "unpaired_electrons_tried_in_either_method": [0], "starts": {"HSE06": 1, "r²SCAN": 6}, "largest_force_ev_per_angstrom": 0.048, "relaxed_positions_of_atoms_that_moved_over_0.15_angstrom": {"O8": [0.75, 9.82, 6.49], "O10": [10.89, 8.37, 2.5], "O14": [6.59, 4.34, 6.92], "O23": [8.86, 5.82, 10.06], "O28": [7.22, 7.17, 4.58], "O33": [8.78, 6.57, 1.73], "O42": [4.78, 3.27, 9.74], "O54": [10.84, 1.09, 1.89], "O55": [1.73, 10.27, 3.55], "O56": [9.62, 8.17, 5.1], "O59": [2.37, 10.01, 0.8], "Zn84": [7.53, 5.36, 5.41], "Zn85": [5.51, 2.72, 8.05], "Zn89": [10.19, 6.02, 6.51], "Zn92": [9.05, 6.89, 3.64], "Zn93": [4.76, 4.88, 6.62], "Zn99": [0.54, 10.12, 1.54], "Zn100": [2.16, 0.32, 10.67], "Zn104": [6.12, 10.41, 8.5], "Cl105": [3.91, 0.74, 9.16]}}, {"charge": "0", "unpaired_electrons": 1, "carriers": "some spread over the cell", "bonds_of_the_added_Cl": "Zn at 2.36, Sn at 2.49, Zn at 2.55 Å", "atoms_with_most_spin": [{"atom": "Sn77", "spin": 0.05, "from_the_added_atom_angstrom": 3.7, "bonds": "O at 2.00, O at 2.01, O at 2.02, O at 2.07, O at 2.08 Å"}], "unpaired_electrons_tried_in_either_method": [1], "starts": {"HSE06": 3, "r²SCAN": 11}, "largest_force_ev_per_angstrom": 0.017, "relaxed_positions_of_atoms_that_moved_over_0.15_angstrom": {"O8": [0.74, 9.8, 6.49], "O10": [10.89, 8.38, 2.5], "O14": [6.59, 4.34, 6.92], "O28": [7.21, 7.17, 4.58], "O33": [8.76, 6.58, 1.73], "O42": [4.78, 3.27, 9.74], "O45": [1.22, 1.25, 7.81], "O55": [1.73, 10.27, 3.55], "O56": [9.61, 8.18, 5.08], "O59": [2.37, 10.01, 0.8], "Zn84": [7.52, 5.36, 5.41], "Zn85": [5.49, 2.71, 8.05], "Zn89": [10.19, 6.01, 6.52], "Zn92": [9.04, 6.89, 3.64], "Zn93": [4.76, 4.87, 6.61], "Zn99": [0.54, 10.12, 1.54], "Zn100": [2.16, 0.32, 10.66], "Zn104": [6.12, 10.41, 8.49], "Cl105": [3.92, 0.75, 9.15]}}, {"charge": "−1", "unpaired_electrons": 0, "carriers": "some spread over the cell", "bonds_of_the_added_Cl": "Zn at 2.36, Sn at 2.51, Zn at 2.54 Å", "other_minima": [{"uncorrected_energy_over_this_in_hse06_ev": 0.66, "unpaired_electrons": 2}], "unpaired_electrons_tried_in_either_method": [0, 2], "starts": {"HSE06": 2, "r²SCAN": 19}, "largest_force_ev_per_angstrom": 0.026, "relaxed_positions_of_atoms_that_moved_over_0.15_angstrom": {"O8": [0.74, 9.79, 6.48], "O10": [10.88, 8.37, 2.49], "O14": [6.59, 4.33, 6.92], "O28": [7.2, 7.17, 4.58], "O33": [8.74, 6.58, 1.73], "O42": [4.78, 3.28, 9.73], "O45": [1.24, 1.23, 7.82], "O55": [1.73, 10.27, 3.54], "O56": [9.6, 8.18, 5.08], "O59": [2.37, 10.01, 0.79], "Zn84": [7.51, 5.36, 5.41], "Zn85": [5.49, 2.71, 8.05], "Zn89": [10.19, 6.02, 6.52], "Zn92": [9.03, 6.88, 3.64], "Zn93": [4.75, 4.86, 6.6], "Zn99": [0.54, 10.12, 1.54], "Zn100": [2.14, 0.32, 10.66], "Zn104": [6.13, 10.41, 8.49], "Cl105": [3.93, 0.73, 9.18]}}]}